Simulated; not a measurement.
{"formula": "PbCeV2O8", "space_group": "I-4m2", "property": "spin–orbit splittings at the band edges", "method": {"name": "r²SCAN with spin–orbit coupling", "program": "dft", "known_error": "In our tests on 11 semiconductors with no atom heavier than tellurium, r²SCAN's split-off energies were typically 5% under the measured ones (in Carrier and Wei, arXiv:cond-mat/0403409), while its gaps are usually too narrow, and its spin splittings have had only one test against measurement (Sakano et al., arXiv:1205.3005)."}, "notes": ["The bands, and so the gap, were made self-consistent with spin–orbit coupling, with no atom moved.", "Coordinates of k are in the reciprocal axes of the conventional cell.", "The remaining notes are on the crystal's structure and ground state.", "With spin–orbit coupling a gap in r²SCAN is usually too narrow, so it needn't be nearer the real one than the gap without."], "values": {"r²SCAN_gap_without_the_coupling_eV": 0.81, "r²SCAN_gap_with_the_coupling_eV": 0.64, "valence_top_at": "zone-boundary point k = (0.5, 0.5, 0.5)", "conduction_bottom_at": "Γ", "valence_spin_splitting_meV": 2, "conduction_spin_splitting_meV": 0, "conduction_spin_splitting_coefficient_α_eV_Å": "under 0.05"}, "structure": {"cell": {"a": 7.376, "c": 6.433}, "sites": [["Pb", "2a", 0, 0, 0], ["Ce", "2c", 0, 0.5, 0.25], ["V", "2b", 0, 0, 0.5], ["V", "2d", 0, 0.5, 0.75], ["O", "8i", 0.1876, 0, 0.6583], ["O", "8i", 0.3287, 0, 0.0709]], "relaxed_in": "r²SCAN", "starting_structure": "a calculated one, made by putting other elements into a structure from the Materials Project or the Crystallography Open Database and relaxing it with the learned potential PET-OMat"}, "ground_state": {"method": "r²SCAN", "program": "dft", "energy_above_hull_meV_per_atom": 0, "magnetic_order": "none"}, "notes_on_the_results": {"notes": ["Without the coupling, neither edge is a threefold level that lies clear of the other bands, so no split-off energy is given.", "Spins at the valence edge: the band's two branches lie 1.7 meV apart. The edge is a valley away from the k-points at which time reversal makes them meet, so it has no linear coefficient.", "Spins at the conduction edge: the band's two branches lie within 1 meV of each other. Near Γ they have no splitting that is linear in k, or one with a coefficient under 0.05 eV Å. The fit gives about 0.025, which is too small to be resolved here.", "The remaining notes are on the crystal's structure and ground state.", "At its size, the gap in r²SCAN is typically 20 to 40% too narrow, by our tests, and can be under half the real one."]}, "run_times": {"this_property": ["r²SCAN+SOC single point with band energies (12 atoms, 5×5×5 k-mesh, with a search for the band edges over many further k-points): 25 s on 16 vCPUs (Intel Xeon)."]}}